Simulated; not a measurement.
{"material": "amorphous Sn₆₇Ga₂₈Si₅ oxide", "family": "amorphous oxide semiconductors", "design": {"base": "Sn", "second": "Ga", "second_percent": 28, "third": "Si", "third_percent": 5, "fourth": null, "fourth_percent": 0}, "nominal_atomic_percent": {"Ga": 9.79, "O": 65.03, "Si": 1.75, "Sn": 23.43}, "method": "One cell of this glass, which learned potentials quenched from the melt and DFT then relaxed. One cell's values scatter about the glass's. Springs kept the hot anions from pairing. So fast a quench leaves more disorder than a real glass has, and the composition may really crystallise or unmix. VASP then calculated the cells in r²SCAN+rVV10 at one k-point, without spin. A cell counts as relaxed if no force is over 0.15 eV/Å. A learned potential proposes how the ions follow a strain or a field, and directions in which it slides are pinned. That can leave one cell's modulus a fifth too high. The moduli are Voigt's averages, an upper bound. Neighbours are counted within 1.32 times the cation's usual distance to its three nearest anions, and their means are over the cations. The mean bond length averages each kind of bond's median. The formation energy is from the elements' crystals and molecules, whose runs had their own cutoff and k-meshes, with no correction. The electrons' responses are plain r²SCAN's. ε∞ is from our DFT code, by perturbation theory on a 3×3×3 mesh, with the cells as VASP had relaxed them. The ions' part of κ is VASP's, with Born charges from a finite field at one k-point. The spectrum is VASP's, of independent electrons on a 3×3×3 mesh, with the empty bands raised by HSE06's shift. Tauc's line is fitted where α is 30,000 to 200,000 per cm, and no gap is given where it ends well below the cells' lowest transitions. The index is at 633 nm, from our DFT code's ε∞, with that spectrum's dispersion.", "check_against_measurements": {"summary": "Against measurements on dense films and bulk glasses of oxides and oxynitrides, this method's mean error, and its root-mean-square error in a change, were: density 1% low and 5% (45 cases); Young's modulus 18% low and 21% (29 cases); index 1% high and 3% (34 cases); dielectric constant κ 3% low and 37% (76 cases); Tauc gap 13% low and 23% (31 cases, and 1 with no value). Over amorphous materials of all sorts, they were 1% high and 2% for 50 bond lengths, and 1% high and 13% for 53 coordination numbers. No formation energy or thermal conductivity was compared. Those cases had ε∞ from VASP's finite field at one k-point, so the index and κ with our DFT code's ε∞ haven't been compared with measurements.", "properties": {"density": {"bar": "met", "least_change_taken_as_resolved": "12%"}, "Young's modulus": {"bar": "missed, with an error in a change of 21% (23% among films), against a bar of 11% and 64% for predicting no change", "least_change_taken_as_resolved": "26%"}, "refractive index": {"bar": "missed, with an error in a change of 4.1% among films, against a bar of 3.5% and 19% for predicting no change", "least_change_taken_as_resolved": "7%"}, "dielectric constant κ": {"bar": "missed, with an error in a change of 37% (45% among films), against a bar of 15% and 90% for predicting no change", "least_change_taken_as_resolved": "57%"}, "mean bond length": {"bar": "missed, with an error in a change of 2.7% among films, against a bar of 2% and 22% for predicting no change", "least_change_taken_as_resolved": "4%"}, "mean coordination number": {"bar": "missed, with an error in a change of 13% (15% among films), against a bar of 10% and 69% for predicting no change", "least_change_taken_as_resolved": "17%"}}}, "atoms_in_the_cell": {"Ga": 10, "O": 67, "Si": 2, "Sn": 24}, "density_g_per_cm3": 5.928, "youngs_modulus_gpa": 101.282, "mean_coordination": 5.333, "mean_bond_length_angstrom": 2.006, "formation_energy_ev_per_atom": -1.855, "static_dielectric_constant": 13.298, "refractive_index": 2.041, "bulk_modulus_gpa": 112.582, "shear_modulus_gpa": 37.51, "electronic_dielectric_constant": 3.986, "hse06_gap_between_levels_at_gamma_ev": 2.541, "failures": [], "structure_from_the_learned_potential": {"cubic_cell_side_angstrom": 10.955, "positions_angstrom": {"Ga": [[10.564, 7.389, 5.708], [9.675, 4.947, 4.585], [0.936, 1.968, 4.433], [4.275, 3.31, 8.159], [0.54, 1.081, 1.362], [8.236, 3.287, 8.762], [6.26, 0.413, 3.046], [6.385, 1.007, 7.583], [8.932, 0.99, 10.288], [8.71, 10.044, 1.836]], "O": [[2.62, 2.708, 3.869], [2.777, 4.093, 9.371], [10.582, 10.305, 1.65], [6.657, 8.795, 10.34], [3.619, 1.717, 9.023], [5.375, 10.325, 1.756], [7.646, 1.499, 9.055], [2.496, 0.652, 1.626], [10.457, 0.736, 5.215], [0.109, 7.324, 1.929], [9.728, 10.377, 10.041], [4.467, 7.58, 9.379], [6.887, 7.303, 7.903], [1.81, 7.093, 9.781], [10.043, 9.094, 5.069], [3.198, 3.246, 6.604], [9.967, 2.496, 9.106], [10.408, 7.646, 7.567], [6.776, 3.856, 9.879], [7.186, 1.025, 5.838], [0.017, 4.884, 10.601], [2.5, 8.744, 1.049], [1.016, 10.161, 7.254], [10.218, 4.588, 2.806], [5.313, 3.075, 4.476], [7.762, 0.172, 0.647], [4.492, 0.69, 6.721], [5.94, 2.804, 7.421], [9.343, 10.827, 7.359], [3.982, 7.977, 3.475], [3.456, 9.511, 8.047], [8.545, 3.493, 4.332], [7.955, 4.14, 1.358], [1.191, 9.759, 9.927], [10.936, 1.986, 2.893], [1.461, 8.093, 5.434], [0.315, 3.148, 5.712], [7.943, 10.569, 3.491], [9.786, 1.886, 0.75], [7.322, 6.379, 10.891], [1.121, 1.764, 8.022], [4.926, 5.083, 8.525], [4.901, 7.69, 6.206], [1.733, 9.999, 3.471], [8.927, 6.54, 5.216], [7.166, 9.065, 6.165], [5.042, 5.525, 2.802], [2.633, 6.193, 7.024], [0.53, 4.743, 8.01], [3.991, 10.533, 10.533], [8.268, 8.34, 1.493], [10.203, 7.871, 10.1], [2.883, 5.352, 4.607], [0.273, 5.689, 5.287], [6.702, 5.138, 6.201], [6.092, 10.469, 8.586], [8.707, 5.204, 8.687], [6.566, 7.366, 3.882], [8.658, 3.028, 6.926], [5.639, 7.674, 1.455], [4.357, 3.181, 1.384], [4.585, 0.268, 3.888], [2.242, 4.856, 1.655], [2.125, 0.81, 5.548], [1.47, 2.135, 0.013], [5.522, 1.602, 10.856], [7.03, 1.994, 2.477]], "Si": [[7.035, 7.803, 0.605], [5.333, 7.103, 2.918]], "Sn": [[3.205, 6.004, 8.932], [0.891, 10.046, 5.211], [7.018, 7.036, 5.762], [6.977, 3.262, 5.651], [3.571, 4.26, 2.977], [9.032, 2.855, 2.408], [5.448, 8.749, 7.849], [3.442, 9.965, 2.493], [3.475, 1.6, 0.13], [0.884, 3.295, 9.464], [0.405, 8.755, 0.624], [0.446, 5.476, 1.518], [10.246, 1.756, 7.053], [6.335, 3.181, 0.869], [3.965, 1.768, 5.122], [2.686, 0.437, 7.67], [2.996, 8.876, 10.0], [1.692, 4.57, 6.216], [3.216, 7.219, 5.284], [6.769, 5.749, 9.136], [6.025, 10.607, 10.714], [8.486, 10.401, 5.485], [10.451, 6.189, 9.05], [10.532, 9.465, 8.547]]}}, "structure_relaxed_by_dft": {"cubic_cell_side_angstrom": 10.94, "positions_angstrom": {"Ga": [[10.552, 7.375, 5.71], [9.662, 4.934, 4.578], [0.926, 1.965, 4.433], [4.262, 3.309, 8.146], [0.551, 1.073, 1.359], [8.212, 3.291, 8.748], [6.254, 0.405, 3.049], [6.377, 1.01, 7.567], [8.929, 1.001, 10.269], [8.702, 10.026, 1.829]], "O": [[2.606, 2.696, 3.855], [2.771, 4.101, 9.365], [10.576, 10.289, 1.648], [6.671, 8.791, 10.322], [3.6, 1.716, 9.012], [5.374, 10.304, 1.748], [7.625, 1.495, 9.038], [2.505, 0.645, 1.629], [10.416, 0.728, 5.216], [0.135, 7.309, 1.956], [9.708, 10.359, 10.032], [4.482, 7.579, 9.357], [6.889, 7.299, 7.877], [1.817, 7.088, 9.768], [10.02, 9.077, 5.063], [3.179, 3.231, 6.592], [9.945, 2.496, 9.101], [10.389, 7.635, 7.572], [6.749, 3.857, 9.868], [7.166, 1.037, 5.81], [0.018, 4.872, 10.597], [2.512, 8.721, 1.05], [1.003, 10.145, 7.246], [10.219, 4.559, 2.802], [5.278, 3.077, 4.449], [7.756, 0.19, 0.656], [4.482, 0.684, 6.71], [5.925, 2.809, 7.394], [9.313, 10.806, 7.363], [3.974, 7.954, 3.47], [3.448, 9.497, 8.027], [8.529, 3.475, 4.32], [7.956, 4.129, 1.35], [1.197, 9.758, 9.92], [10.906, 1.954, 2.898], [1.469, 8.09, 5.443], [0.296, 3.144, 5.715], [7.946, 10.56, 3.492], [9.787, 1.901, 0.742], [7.307, 6.362, 10.869], [1.111, 1.755, 8.011], [4.925, 5.085, 8.49], [4.884, 7.684, 6.192], [1.729, 9.984, 3.464], [8.908, 6.521, 5.23], [7.138, 9.075, 6.146], [5.06, 5.51, 2.792], [2.624, 6.184, 7.019], [0.519, 4.739, 8.001], [3.989, 10.52, 10.517], [8.262, 8.314, 1.501], [10.193, 7.848, 10.114], [2.886, 5.329, 4.608], [0.288, 5.685, 5.256], [6.656, 5.137, 6.151], [6.081, 10.458, 8.575], [8.685, 5.206, 8.656], [6.567, 7.376, 3.865], [8.636, 3.034, 6.909], [5.622, 7.66, 1.434], [4.344, 3.182, 1.379], [4.575, 0.252, 3.893], [2.275, 4.881, 1.675], [2.112, 0.798, 5.544], [1.476, 2.134, 0.016], [5.522, 1.606, 10.84], [7.013, 2.0, 2.483]], "Si": [[7.031, 7.789, 0.601], [5.329, 7.095, 2.905]], "Sn": [[3.215, 6.008, 8.916], [0.881, 10.027, 5.202], [7.006, 7.037, 5.745], [6.957, 3.263, 5.625], [3.598, 4.24, 2.999], [9.021, 2.836, 2.403], [5.452, 8.75, 7.816], [3.444, 9.941, 2.493], [3.477, 1.594, 0.132], [0.881, 3.288, 9.453], [0.422, 8.732, 0.639], [0.466, 5.462, 1.529], [10.217, 1.755, 7.05], [6.325, 3.183, 0.872], [3.948, 1.755, 5.11], [2.677, 0.434, 7.661], [3.002, 8.865, 9.986], [1.678, 4.56, 6.216], [3.208, 7.193, 5.274], [6.754, 5.75, 9.111], [6.029, 10.601, 10.693], [8.481, 10.402, 5.479], [10.418, 6.177, 9.05], [10.519, 9.455, 8.543]]}}, "run_times": ["r²SCAN response to a field in our DFT code, 4 runs (100 to 103 atoms): 27 to 34 s each on one H100."]}